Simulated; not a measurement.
{"formula": "K2S", "space_group": "Fm-3m", "property": "the formation energy and the cohesive energy", "method": {"name": "the RPA on formation and cohesion, starting from the crystal as relaxed in r²SCAN+rVV10", "program": "VASP 6.6.1", "as_run": ["VASP calculated the energy by the RPA, with exact exchange, on r²SCAN's orbitals, for the structure that r²SCAN+rVV10 relaxed, and moved no atom."], "by_quantity": ["formation energy: RPA"], "in_general": "Exact exchange plus correlation in the random-phase approximation (RPA), on r²SCAN's orbitals, for the relaxed crystal, its elements and most free atoms, without vibrations. It takes metals and magnets. In our tests it missed 41 measured formation enthalpies by 0.05 eV per atom on average, and r²SCAN by 0.07. Twelve light insulators' cohesive energies were 0.1 to 0.4 eV per atom below the measurements in Goldzak et al. (2022). VASP gives the exchange and correlation energies. In a second check, our DFT code repeats them for the crystal and most elements, but no free atom. Our own scripts combine and extrapolate runs with several cutoffs, k-meshes, boxes and frozen cores.", "caveats": ["The error is judged from the changes with the k-mesh and from tests against a second program. It leaves out the RPA's own error.", "The RPA's orbitals, r²SCAN's and not PBEsol's, were chosen here partly because they matched measured energies and volumes slightly better, in tests that may have included this crystal."]}, "notes": ["VASP calculated the energy by the RPA, with exact exchange, on r²SCAN's orbitals, for the structure that r²SCAN+rVV10 relaxed, and moved no atom.", "The error is judged from the changes with the k-mesh and from tests against a second program. It leaves out the RPA's own error. Between two forms of one formula the elements cancel, which usually leaves an error of 0.01 to 0.025 eV per atom. The calculations went as far as 64 k-points for K₂S."], "structure": {"cell": {"a": 7.358}, "sites": [["K", "8c", 0.25, 0.25, 0.25], ["S", "4a", 0, 0, 0]], "relaxed_in": "r²SCAN+rVV10", "starting_structure": "a measured one from the Crystallography Open Database"}, "values": {"formation_energy_by_the_RPA_in_eV_per_atom": -1.27, "cohesive_energy_by_the_RPA_in_eV_per_atom": null}, "notes_on_the_results": {"notes": ["Formation energy by the RPA: −1.27 ± 0.03 eV per atom, from bcc K (space group Im-3m) and orthorhombic S₈ (space group Fddd), whose energies were found beforehand. That form of S is over our size limit for this set-up of the RPA, so its energy is taken as that of rhombohedral S₆ (space group R-3), less the 40 meV per atom by which r²SCAN+rVV10 puts that above it. Solid K and S are as r²SCAN+rVV10 relaxed them.", "r²SCAN+rVV10 itself gives a formation energy of −1.270 eV per atom.", "There is no cohesive energy by the RPA, since this set-up has no energy for a free atom of K. r²SCAN+rVV10 itself gives a cohesive energy of 2.91 eV per atom."], "on_the_method": {"uncertainty_of_the_calculation": {"formation energy": "0.03 eV per atom"}}}, "run_times": {"this_calculation": ["Choice of k-meshes: 1 s on 4 vCPUs (Intel Xeon).", "VASP, r²SCAN ground state, 3 runs (3 atoms): from 13 s (4×4×4 k-mesh) to 26 s (864 k-points) on 16 vCPUs, summing to 59 s.", "VASP, RPA@r²SCAN total energy with its ground state (3 atoms, 3×3×3 k-mesh, 400 eV cutoff, all bands, 267 eV response cutoff): 7.1 min on 16 vCPUs (Intel Xeon).", "VASP, RPA@r²SCAN total energy at reduced cutoffs with its ground state, 2 runs (3 atoms, 320 eV cutoff, bands to 220 eV, 150 eV response cutoff): 70 s (3×3×3 k-mesh) and 3.5 min (4×4×4 k-mesh) on 16 vCPUs (AMD EPYC).", "Together these used 3.4 vCPU-hours."]}}